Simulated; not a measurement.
{"formula": "CeO2", "space_group": "Fm-3m", "property": "the elastic constants, and the bulk, shear and Young's moduli", "method": {"name": "small strains, starting from the crystal as relaxed in vdW-DF2", "program": "VASP 6.6.1", "run_in": "vdW-DF2", "as_run": ["VASP strained the relaxed crystal, in vdW-DF2."], "in_general": "The cell is strained slightly along each independent direction, its atoms are relaxed, and the elastic constants are read from the stresses, in the ground state's own method and magnetic order. The moduli are Hill's means for a dense polycrystal at 0 K. They say how a perfect crystal gives at first, and nothing of when it yields or breaks. Our DFT code, VASP or ABINIT gives the forces and stresses, and our own scripts fit the constants to them. Outside our DFT code they also relax the atoms, and they correct VASP's stress for its cutoff."}, "notes": ["VASP strained the relaxed crystal, in vdW-DF2."], "values": {"bulk_modulus_in_GPa": 154, "shear_modulus_in_GPa": 63, "Young's_modulus_in_GPa": 167}, "structure": {"cell": {"a": 5.587}, "sites": [["Ce", "4a", 0, 0, 0], ["O", "8c", 0.25, 0.25, 0.25]], "relaxed_in": "vdW-DF2", "starting_structure": "a measured one from the Crystallography Open Database"}, "notes_on_the_results": {"notes": ["Elastic constants in GPa (atoms relaxed under strains of about 1%): C₁₁ = 295, C₁₂ = 83.5, C₄₄ = 44.3.", "A polycrystal, by Hill's mean: bulk modulus 154 GPa, shear modulus 63.3 GPa, Young's modulus 167 GPa, Poisson's ratio 0.32."]}, "run_times": {"this_calculation": ["The learned potential PET-OMat, finite-difference Hessian to precondition DFT's relaxation, 2 runs (3 atoms): 9 to 10 s each on 4 vCPUs (AMD EPYC).", "VASP, vdW-DF2 relaxation in a fixed cell for the elastic constants, 2 runs (3 atoms, 432 k-points): 37 s (2 steps) and 9.4 min (3 steps) on 16 vCPUs (AMD EPYC).", "Together these used 2.7 vCPU-hours."]}}